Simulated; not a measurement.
{"formula": "CeGaSn2Cl8", "space_group": "P-1", "property": "electric field gradients and quadrupole couplings", "method": {"name": "r²SCAN+U (U = 1 eV on Ce)", "program": "dft", "known_error": "In our tests on 74 crystals, none a known magnet or with a U, 83 quadrupole couplings lay typically 10% from the measured ones, but small ones can be far off, and in four salts with nearly degenerate d orbitals Fe's Mössbauer splittings were mostly 1.6 to 3 times too large."}, "notes": ["The gradients are for atoms at rest. Vzz is the tensor's principal value of largest size. A coupling is the size of eQVzz/h, for the isotope's tabulated quadrupole moment Q (Stone, IAEA, INDC(NDS)-0833, 2021). A site's number counts its element's sites in the structure's order.", "Spin–orbit coupling is left out, which can move the gradients at and beside Ce and Sn. In our tests it moved some heavy elements' by next to nothing, and Bi's in Bi₂Se₃ by over half.", "The gradients are those of the magnetic state, whose order, uneven filling of the orbitals or slight distortion can give a site a gradient or an asymmetry that the structure's symmetry forbids. Where it makes a site's atoms differ, the largest is given. An NQR line leaves out the hyperfine field of that order, which would split it.", "The remaining notes are on the crystal's structure and ground state.", "In our tests on UO₂, CeO₂ and CeF₃, the gap in r²SCAN+U was about 1 to 3 eV too narrow (against the measured gaps in Chen and Kaltsoyannis, J. Phys. Chem. C 126, 11426, 2022; Lukens et al., Chemical Science, 2023; and Itoh et al., Journal of Luminescence, 2009).", "r²SCAN+U can choose the wrong magnetic order, or give one to a crystal that really has none."], "caution": "Some of these results are doubtful; see the notes after them.", "structure": {"cell": {"a": 6.255, "b": 6.711, "c": 9.022, "alpha": 88.59, "beta": 87.27, "gamma": 89.61}, "sites": [["Ce", "1a", 0, 0, 0], ["Ga", "1b", 0, 0, 0.5], ["Sn", "2i", 0.4851, 0.5011, 0.2588], ["Cl", "2i", 0.2144, 0.8153, 0.764], ["Cl", "2i", 0.2606, 0.8742, 0.2249], ["Cl", "2i", 0.2555, 0.3391, 0.9596], ["Cl", "2i", 0.2792, 0.343, 0.5545]], "relaxed_in": "r²SCAN+U (U = 1 eV on Ce)", "starting_structure": "a calculated one from the Alexandria database"}, "values": {"sites": {"Ce": {"Vzz_1e21_V_per_m2": null}, "Ga": {"Vzz_1e21_V_per_m2": 1.13, "asymmetry": 1.0, "isotope": "69Ga", "quadrupole_coupling_size_MHz": 4.66, "highest_NQR_line_MHz": 2.69}, "Sn": {"Vzz_1e21_V_per_m2": -13.0, "asymmetry": 0.19}, "Cl1": {"Vzz_1e21_V_per_m2": 6.26, "asymmetry": 0.96, "Vzz_axis": "towards a neighbouring Sn", "isotope": "35Cl", "quadrupole_coupling_size_MHz": 12.4, "highest_NQR_line_MHz": 7.07}, "Cl2": {"Vzz_1e21_V_per_m2": 5.22, "asymmetry": 0.95, "Vzz_axis": "at 39° to its shortest bond (to Ce)", "isotope": "35Cl", "quadrupole_coupling_size_MHz": 10.3, "highest_NQR_line_MHz": 5.88}, "Cl3": {"Vzz_1e21_V_per_m2": 8.73, "asymmetry": 0.5, "Vzz_axis": "towards a neighbouring Sn", "isotope": "35Cl", "quadrupole_coupling_size_MHz": 17.2, "highest_NQR_line_MHz": 8.98}, "Cl4": {"Vzz_1e21_V_per_m2": 11.1, "asymmetry": 0.45, "Vzz_axis": "towards a neighbouring Sn", "isotope": "35Cl", "quadrupole_coupling_size_MHz": 22.0, "highest_NQR_line_MHz": 11.3}}}, "ground_state": {"method": "r²SCAN+U", "program": "dft", "energy_above_hull_meV_per_atom": 93, "magnetic_order": "ferromagnetic", "kind_of_order_is_decided_in_this_method": false}, "notes_on_the_results": {"notes": ["In 10²¹ V/m², Vzz comes out as −5.6 (asymmetry 0.17) at Ce. That isn't given as a value, since the f shell may be partly filled, and this calculation can't be relied on for which of its orbitals are filled.", "By Löwdin's projections, Cl1's p orbital along the axis of Vzz holds 1.72 electrons, and the two across it 1.86 each on average; Cl3's p orbital along the axis of Vzz holds 1.70 electrons, and the two across it 1.88 each on average; Cl4's p orbital along the axis of Vzz holds 1.66 electrons, and the two across it 1.89 each on average. These counts move charge from anions to cations, so they compare only between sites with like neighbours, and to about 0.03 electron. In our tests such counts followed large changes of a gradient, but not always those of about 10%.", "Where the asymmetry is near 1, Vzz's sign and axis say little.", "The remaining notes are on the crystal's structure and ground state.", "The magnetic order is undecided, since the lowest states are too close to rank with confidence.", "The electrons with a U may settle in several states, and this is the lowest that a search found in this cell."]}, "run_times": {"this_property": ["r²SCAN+U single point with electric field gradients (12 atoms, 96 k-points, spin-polarised): 21 s on 16 vCPUs (AMD EPYC).", "r²SCAN+U single point (12 atoms, 96 k-points, spin-polarised): 31 s on 16 vCPUs (AMD EPYC).", "Together these used 14 vCPU-minutes."]}}